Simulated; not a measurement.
{"formula": "ZrPtGe", "space_group": "Pnma", "property": "Seebeck coefficient against doping and temperature", "of": {"carriers": "holes"}, "method": {"name": "Boltzmann equation at a constant relaxation time, on HSE06's bands with spin–orbit coupling, as our own script fitted them to its levels and r²SCAN's", "program": "The DFT code and BoltzTraP2 26.3.1", "known_error": "In our tests on five undoped semimetals at 300 K, it had the wrong sign in two, and missed the measured coefficients by 8 to 79 μV/K, while it gave another, Fe₂VAl, a false gap of about 1 eV. In later tests with the DFT code on ScAs and WSi₂, whose bands overlap by over 1 eV, it had the right signs, and missed their small coefficients by up to 7 μV/K. Our only test on a doped crystal whose bands overlap by over 0.1 eV in r²SCAN was Cu₃SbSe₄, which is really a semiconductor, and there it missed measured coefficients by up to 370 μV/K."}, "notes": ["BoltzTraP2 interpolated the bands from 660 k-points that symmetry leaves distinct, and misses further points near the edges by about 3 meV.", "Each mass is that of one parabolic band with as many holes and the same conductivity or Seebeck coefficient. Those are of the holes alone, and count the undoped crystal's own among them.", "The values without an axis are for grains of all orientations side by side.", "While one sign of carrier conducts, the coefficient depends on how the relaxation time changes with energy, and not on its length. The second set of values has scattering in proportion to the density of states, which in doped crystals missed measurements by more, nearly always falling short, and sometimes had the wrong sign. Among undoped semimetals it had the measured sign in CoSi, NbP, NbAs, TaAs and ScAs, but on r²SCAN's bands not in Fe₂VAl.", "Doping only moves the Fermi level in the static crystal's bands, which is crude at 10²¹ per cm³. Phonon drag and polarons are left out, and whether the crystal can be so doped or so heated isn't calculated.", "The remaining notes are on the crystal's structure and ground state.", "A real form can lie above another if it is made at high pressure or temperature. DFT can also misrank two forms, as r²SCAN puts rutile above anatase, and hcp Co above bcc."], "caution": "Some of these results are doubtful; see the notes after them.", "values": {"net_doping_per_cm3": [1e+18, 1e+19, 1e+20, 1e+21], "seebeck_coefficient_microvolt_per_K": {"300 K": [-25, -23, -1, 46], "600 K": [-24, -23, -3, 68], "900 K": [-24, -22, -9, 69]}, "seebeck_coefficient_with_scattering_by_density_of_states_microvolt_per_K": {"300 K": [-18, -18, -12, -29], "600 K": [-31, -31, -33, -43], "900 K": [-35, -36, -39, -49]}, "seebeck_coefficient_by_axis_microvolt_per_K": {"a": {"300 K": [20, 21, 22, 43], "600 K": [42, 43, 52, 66], "900 K": [46, 47, 57, 78]}, "b": {"300 K": [-35, -34, -18, 46], "600 K": [-44, -43, -28, 68], "900 K": [-44, -43, -32, 64]}, "c": {"300 K": [-59, -56, -5, 49], "600 K": [-51, -48, -19, 71], "900 K": [-46, -45, -30, 65]}}, "conductivity_over_relaxation_time_1e18_per_ohm_m_s": {"300 K": [17, 17, 16, 37], "600 K": [21, 21, 20, 34], "900 K": [26, 26, 26, 34]}, "conductivity_over_relaxation_time_by_axis_1e18_per_ohm_m_s": {"a": {"300 K": [15, 15, 17, 39], "600 K": [16, 16, 18, 36], "900 K": [18, 18, 19, 33]}, "b": {"300 K": [26, 25, 22, 37], "600 K": [31, 31, 28, 37], "900 K": [38, 38, 36, 40]}, "c": {"300 K": [12, 11, 9.6, 35], "600 K": [17, 17, 16, 29], "900 K": [23, 23, 22, 28]}}, "undoped_seebeck_coefficient_microvolt_per_K": {"300 K": -25, "600 K": -25, "900 K": -24}, "undoped_seebeck_coefficient_with_scattering_by_density_of_states_microvolt_per_K": {"300 K": -19, "600 K": -31, "900 K": -35}, "undoped_seebeck_coefficient_by_axis_microvolt_per_K": {"a": {"300 K": 20, "600 K": 42, "900 K": 46}, "b": {"300 K": -35, "600 K": -45, "900 K": -44}, "c": {"300 K": -59, "600 K": -51, "900 K": -46}}, "undoped_conductivity_over_relaxation_time_1e18_per_ohm_m_s": {"300 K": 18, "600 K": 21, "900 K": 27}, "undoped_conductivity_over_relaxation_time_by_axis_1e18_per_ohm_m_s": {"a": {"300 K": 15, "600 K": 16, "900 K": 18}, "b": {"300 K": 26, "600 K": 31, "900 K": 38}, "c": {"300 K": 12, "600 K": 17, "900 K": 23}}, "undoped_carriers_of_each_sign_per_cm3": {"300 K": 8.3e+19, "600 K": 1.3e+20, "900 K": 2.2e+20}, "fermi_level_below_the_valence_band_top_eV": {"300 K": [0.18, 0.18, 0.22, 0.38], "600 K": [0.17, 0.18, 0.2, 0.36], "900 K": [0.16, 0.16, 0.18, 0.33]}, "conductivity_mass_in_electron_masses": {"300 K": [0.28, 0.29, 0.33, 0.76], "600 K": [0.4, 0.4, 0.45, 0.85], "900 K": [0.59, 0.59, 0.63, 0.97]}, "seebeck_mass_in_electron_masses": {"300 K": [0.43, 0.44, 0.52, 1.6], "600 K": [0.61, 0.62, 0.71, 1.4], "900 K": [0.87, 0.88, 0.93, 1.3]}, "highest_power_factor_over_relaxation_time_1e10_W_per_m_K2_s": {"300 K": 8.5, "600 K": 16, "900 K": 16}, "doping_at_that_power_factor_per_cm3": {"300 K": 8e+20, "600 K": 1e+21, "900 K": 1e+21}, "seebeck_coefficient_at_that_power_factor_microvolt_per_K": {"300 K": 51, "600 K": 68, "900 K": 69}, "overlap_of_these_bands_eV": 0.26}, "structure": {"cell": {"a": 6.694, "b": 3.987, "c": 7.699}, "sites": [["Zr", "4c", 0.0271, 0.25, 0.1831], ["Pt", "4c", 0.1443, 0.25, 0.5642], ["Ge", "4c", 0.2543, 0.25, 0.8791]], "relaxed_in": "r²SCAN", "starting_structure": "a measured one from the Crystallography Open Database"}, "ground_state": {"method": "r²SCAN", "program": "dft", "energy_above_hull_meV_per_atom": 58, "magnetic_order": "none"}, "notes_on_the_results": {"notes": ["The bands are r²SCAN's, corrected by a fit to HSE06's own levels at 54 k-points. Near the edges the fit misses a point that is left out of it by about 9 meV, on average.", "The bands have an overlap of 0.26 eV, against an overlap of 0.23 eV in r²SCAN with spin–orbit coupling. A narrow gap or an overlap can change much with the method, and these results with it.", "Within 0.3 eV of their top, the valence bands have maxima at a point near k = (0.38, 0, 0) (2 valleys) and at a point near k = (0, 0, 0.38) (2 valleys, 0.18 eV lower). Here k is in the reciprocal axes of the conventional cell. Valleys with a barrier of under 15 meV between them count as one.", "If the real crystal has a gap, even HSE06 may leave it too narrow or closed, since the structure was relaxed without one, which can move the bonds that set it.", "The undoped crystal's own electrons and holes change the coefficient by 10 μV/K or more up to 10²⁰ per cm³ at 300 K, up to 10²¹ at 600 K and up to 10²¹ at 900 K, and the second set's often at heavier doping and lower temperature too. Those values, of which some even have their sign reversed, hang on the overlap, and on giving electrons and holes the same relaxation time.", "The undoped values hang on the overlap, and the coefficient above all on the assumption that electrons and holes have the same relaxation time.", "The highest power factor is sought among the dopings of 10¹⁷ to 10²¹ per cm³ that give the coefficient the carriers' own sign, and leave the Fermi level within 0.5 eV of the overlap. At 600 and 900 K it is still rising at one of those limits. At 300, 600 and 900 K its coefficient is under 100 μV/K in size, so the carriers' own conduction of heat would leave a poor thermoelectric.", "The remaining notes are on the crystal's structure and ground state.", "The crystal lies 58 meV per atom above another structure of this formula, one built by analogy with a form of TiPtGe, in space group F-43m."]}, "run_times": {"this_property": ["r²SCAN+SOC single point with band energies, 13 runs (12 atoms, 270 k-points): from 28 s (bands at 12 k-points) to 53 s (bands at 83 k-points) on 16 vCPUs (AMD EPYC), summing to 9.3 min.", "Gaussian-process model of a hybrid's correction to the bands, 4 runs: 2 to 3 s each on 4 vCPUs (AMD EPYC), summing to 11 s.", "HSE06+SOC single point with band energies, 7 runs (12 atoms, 45 k-points, bands at 6 k-points, light settings): 4.9 to 7.3 min each on 32 vCPUs, summing to 40 min.", "BoltzTraP2, band interpolation and Boltzmann transport (12 atoms, 10 bands, 660 irreducible k-points): 27 s on 4 vCPUs (AMD EPYC).", "BoltzTraP2, band interpolation and search for valleys (12 atoms, 10 bands, 660 irreducible k-points): 23 s on 4 vCPUs (AMD EPYC).", "Together these used 24 vCPU-hours."]}}